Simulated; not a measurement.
{"formula": "Ti2V2Co", "space_group": "I4/mmm", "property": "phonon-limited electrical resistivity", "method": {"name": "An attempt at harmonic phonons and their coupling to the electrons by linear response in r²SCAN, without spin–orbit coupling, and then at the Boltzmann equation, whose result our own script scales to the converged plasma energy", "program": "dft", "known_error": "In our tests it gave 0.35 to 1.6 times the measured resistivities of 37 compounds, and typically 0.85 times."}, "notes": ["Its metals are perfectly ordered here, and a real alloy of them may not be. The resistivity is the ordered model's. Scattering by disorder is left out, and can far outweigh the phonons', so the disordered alloy's may be many times higher.", "Spin fluctuations are left out, and if they are strong here they would add to the resistivity.", "The remaining notes are on the crystal's structure and ground state.", "r²SCAN puts the magnetic metals Cr, Fe and Co too low in energy beside many of their compounds, so one that has been made can seem unstable, most of all where that element is among its competing phases.", "r²SCAN can give a metal moments that are too large, or that the real one lacks, and can choose the wrong order."], "caution": "Some of these results are doubtful; see the notes after them.", "structure": {"cell": {"a": 3.028, "c": 15.175}, "sites": [["Ti", "4e", 0, 0, 0.4024], ["V", "4e", 0, 0, 0.2071], ["Co", "2a", 0, 0, 0]], "relaxed_in": "r²SCAN", "starting_structure": "a calculated one from the Alexandria database"}, "values": {"resistivity_300K_microohm_cm": null}, "ground_state": {"method": "r²SCAN", "program": "dft", "energy_above_hull_meV_per_atom": 18, "magnetic_order": "antiferromagnetic", "kind_of_order_is_decided_in_this_method": false}, "notes_on_the_results": {"notes": ["No value is given. The ground state has moments, which a run in PBEsol didn't keep, and this calculation is of the crystal without them.", "The run's numbers follow all the same. They may be far off.", "The DFT code relaxed the crystal again in r²SCAN, where its volume is 1.4% smaller. Linear response gave its harmonic phonons and their coupling to the electrons, on a mesh that stands for a supercell 13 Å wide. The electrons' smearing of 0.4 eV, with which the phonons were calculated, can hide a weak charge-density wave. For the sums over the Fermi surface, the phonons and their coupling were interpolated onto a much denser mesh.", "By the Boltzmann equation, phonons give a perfect crystal 47.6 μΩ cm at 300 K, as the inverse of its mean conductivity. It is 36.8 in the plane of a and b, and 114 along c.", "Carriers, in r²SCAN: a plasma energy of 4.14 eV, 1.11 states per eV per atom at the Fermi level, and a root mean square speed of 0.29 × 10⁶ m/s. The plasma energy is a root mean square over directions. It is 4.73 in the plane of a and b, and 2.56 along c.", "Scattering: λ = 0.76, and λ_tr = 0.78 with each collision counted by how much it turns the current. Half of λ_tr comes from phonons under 22.6 meV. The lifetime, by Drude's formula, is 6.01 fs.", "In μΩ cm, the resistivity is 1207 λ_tr over the square of the plasma energy in eV, times 0.93 for how fully 300 K excites the phonons, and times 0.93 for the rest: the current favours the states that scatter least, and the bands change within kT of the Fermi level. With only the temperature and the phonons' excitation changed, as in Ziman's formula, it rises by 0.379% per K at 300 K, and falls to 5.47 μΩ cm at 77 K, where that formula errs high. Half of the resistivity at 77 K comes from phonons under 20.8 meV.", "The mean free path, weighted by the current, is 2.12 nm. That is so short that a real crystal's resistivity would begin to saturate, below this value. A square wire 8 nm wide along a, the best of three directions at right angles, would have 44.0 μΩ cm, if its walls scatter every electron diffusely. Wires in other directions may differ: in our two tests on cubic metals, they gave up to 7% more in NiAl, and about twice as much in ReO₃.", "By Drude's formula, the resistivity is scaled from the plasma energy on the Fermi surface's mesh to the converged one. The mean free path isn't scaled, and its change with the mesh isn't given. With an eighth of the points on the mesh for the Fermi surface, the resistivity comes out within 1%, and the wire's differs by under 1%. The full mesh's density of states is within 3% of the converged one. The phonons' own mesh wasn't refined. The phonons were calculated directly at none of the wavevectors that would double the primitive cell, so an instability there could be missed.", "The remaining notes are on the crystal's structure and ground state.", "The magnetic order is undecided, since the lowest states are too close to rank with confidence."]}, "run_times": {"this_property": ["r²SCAN single point, 2 runs (5 atoms): 4 s (128 k-points) and 9 s (1,600 k-points) on 4 vCPUs (AMD EPYC).", "r²SCAN relaxation (5 atoms, 576 k-points, 5 steps): 9 s on 4 vCPUs (AMD EPYC).", "r²SCAN DFPT electron–phonon coupling with its ground state, Boltzmann resistivity and Eliashberg equations (5 atoms, 675 k-points, 25-point q-mesh, 12,800-point fine k- and q-mesh): 17 min on 60 vCPUs (Intel Xeon).", "Together these used 17 vCPU-hours."]}}